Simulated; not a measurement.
{"material": "amorphous SiO₂/largely crystalline HfO₂ with an oxide layer of La", "family": "dipole layers between amorphous silica and largely crystalline hafnia", "design": {"dopant": "La", "codopant": null, "share": 50}, "added_cations_1e14_per_cm2": {"La": 7.26}, "method": "Learned potentials made this structure. NEP89 quenched the two films, and PET-MAD relaxed them, and then, with every mass set to 25 u, melted the middle of the stack at 5000 K, held it at 3200 K for 4.5 ps, cooled it to 1400 K in 9 ps and then to 100 K, and relaxed it. r²SCAN at 500 eV (PAW, Γ point, dipole correction) then relaxed it for up to 12 steps, towards 0.12 eV/Å. Atoms tagged 0 stayed where the potentials put them, and those tagged 2 moved as one body. The undoped stacks' and crystalline oxides' values were calculated beforehand in the DFT code, with the same PAW files. A threshold shift is the vacuum step of a blank, which is the same stack with a layer of HfO₂, less this stack's.", "check_against_measurements": "This method missed its check: for six elements, differences between mean shifts were 0.32 V off, where 0.25 was allowed and predicting no change gives 0.44. That supports a large change's direction, and not its size. The other quantities are unchecked.", "limits": "There is no silicon channel, gate metal or fixed charge, and the layer was put at the interface by hand. The potentials have no explicit long-range electrostatics. PET-MAD's energies favour large dipoles more than r²SCAN's do, so it probably exaggerates differences between layers. The slab's free faces can set its gap. The melt's height is fixed by an assumed volume for each oxide, which the added thickness mostly repeats.", "note": "This is one small glass. Its step scatters from glass to glass by 0.6 to 1.2 V, depending on the layer, so only the mean of many is a prediction. A state's shares are as the DFT code divides it among the atoms, and another division would give other shares.", "zero_of_the_shifts": "The blank only adds HfO₂ to HfO₂, which should shift nothing, yet its vacuum step lies 0.26 ± 0.05 V from that of the stack with no layer, for an unknown cause. So the zero of these shifts is unsure by about that much, and those from the blank were mostly more negative than the measured ones.", "threshold_shift_of_all_cells_V": {"mean": -0.573, "standard_error": 0.06, "cells": 127, "mean_from_the_stack_with_no_layer": -0.309}, "r2SCAN": {"vacuum_step_hafnia_less_silica_eV": -0.91, "slab_gap_eV": 4.179, "highest_filled_state_shares": {"O": 0.96, "Si": 0.0, "Hf": 0.04, "La": 0.0}, "lowest_empty_state_shares": {"O": 0.39, "Si": 0.0, "Hf": 0.55, "La": 0.05}, "threshold_shift_V": -0.366, "largest_force_left_eV_per_angstrom": 0.264, "dopants": {"La": {"effective_coordination_number": 5.07, "oxygen_bond_angstrom": 2.429, "share_of_its_oxygens_on_Si": 0.49, "share_of_its_oxygens_on_Hf": 0.65}}, "Si_O_Si_bridges": 39, "oxygens_on_one_Si": 18, "O_O_bonds": 0}, "structure_from_the_learned_potentials": {"cell_angstrom": [10.5, 10.5, 30.0], "elements": "O O O O O O Si O Si Si Si O O O O O Si Si Si O O O O O O Si Si Si O O O Si O O O O Si O O O O Si O O O O Si Si O O Si Si O O Si O O O O O Si Si Si Si O O O Si O O O Si O O Hf O O Hf Hf Hf O O O Hf O O O O Hf O O O Hf O O Hf O O O O Hf O Hf O O Hf O O O O O O Hf Hf Hf O Hf Hf O O O Hf Hf O Hf O O O Hf O Hf O O O O O O O O Hf Hf O O Hf O O La La O O La O O O La La O La O La O O O La", "tags": "01000110010010111010110110011101111010000110111101110000110000011010101022221112112112212212212122211122122221112211111112221112121121212122221111111111111111111111", "positions_angstrom": [[2.609, 7.785, 8.442], [7.848, 4.187, 15.862], [5.663, 5.964, 8.659], [4.306, 8.141, 6.494], [8.296, 1.01, 6.331], [3.34, 8.67, 16.094], [6.48, 7.975, 16.757], [8.242, 5.737, 7.654], [5.286, 4.387, 8.593], [9.628, 4.352, 11.868], [10.488, 8.053, 6.608], [6.395, 3.799, 7.584], [5.614, 2.406, 13.167], [2.153, 3.563, 5.874], [5.422, 3.825, 10.075], [9.684, 0.318, 10.906], [2.129, 4.825, 11.843], [8.825, 5.439, 6.168], [9.261, 7.231, 10.846], [3.838, 4.085, 7.931], [4.772, 0.837, 10.578], [1.857, 4.388, 10.282], [0.274, 1.742, 6.164], [6.234, 1.79, 16.362], [5.633, 4.967, 14.603], [6.728, 1.001, 6.661], [0.624, 3.317, 6.408], [2.282, 7.678, 13.024], [8.014, 6.994, 9.814], [1.093, 1.884, 9.883], [6.477, 1.127, 8.289], [5.766, 0.232, 9.489], [3.419, 4.078, 12.442], [5.578, 8.714, 17.886], [2.696, 6.232, 18.439], [6.797, 8.0, 7.678], [0.74, 3.453, 9.558], [1.538, 8.068, 6.09], [9.853, 0.628, 8.358], [2.889, 5.972, 6.419], [6.051, 10.086, 6.237], [1.219, 8.184, 9.283], [8.501, 3.638, 12.751], [4.785, 4.361, 5.514], [7.082, 10.139, 10.373], [0.378, 7.436, 10.518], [1.46, 1.92, 14.964], [0.238, 0.507, 9.694], [9.567, 6.902, 5.87], [1.294, 9.772, 9.621], [8.291, 10.109, 11.446], [7.012, 5.512, 15.364], [9.976, 4.324, 5.838], [4.895, 9.647, 8.559], [7.15, 6.618, 8.471], [6.222, 2.207, 5.677], [2.806, 2.766, 14.592], [8.841, 8.552, 11.711], [7.487, 4.775, 5.405], [0.604, 3.731, 7.963], [3.409, 4.463, 6.397], [5.507, 8.925, 7.24], [6.265, 3.812, 5.963], [4.335, 8.803, 14.803], [1.968, 9.168, 12.498], [0.049, 7.833, 8.26], [2.436, 5.569, 15.637], [2.859, 7.511, 6.859], [9.204, 5.932, 11.807], [9.984, 9.557, 6.259], [8.155, 0.158, 12.954], [9.77, 0.587, 6.752], [8.843, 3.542, 22.581], [1.85, 8.793, 22.588], [7.093, 10.207, 23.066], [3.593, 1.147, 24.595], [10.474, 2.37, 20.703], [3.816, 4.276, 15.338], [1.834, 1.287, 20.602], [5.345, 2.294, 24.169], [1.421, 3.804, 18.554], [0.09, 6.981, 16.626], [3.598, 8.838, 24.546], [2.1, 7.265, 16.869], [8.012, 8.332, 17.005], [1.846, 6.072, 22.778], [7.096, 6.398, 24.59], [0.008, 5.448, 20.906], [7.095, 4.957, 23.065], [1.846, 3.544, 22.584], [3.799, 7.719, 13.706], [5.348, 3.54, 22.582], [3.594, 10.206, 23.07], [1.966, 1.014, 16.218], [8.845, 8.791, 22.584], [0.174, 1.186, 17.371], [0.096, 6.398, 24.593], [5.344, 0.82, 22.781], [7.095, 1.148, 24.591], [9.306, 2.485, 18.352], [3.328, 4.331, 18.962], [4.198, 7.868, 20.262], [8.844, 2.295, 24.166], [3.596, 3.589, 24.54], [5.258, 0.599, 19.047], [1.847, 7.542, 24.17], [1.845, 0.821, 22.78], [0.094, 1.149, 24.593], [3.597, 6.396, 24.591], [1.402, 8.575, 18.23], [9.798, 7.81, 19.618], [3.529, 5.269, 20.904], [0.095, 10.208, 23.069], [3.595, 4.957, 23.064], [8.643, 6.463, 20.485], [3.604, 2.614, 20.144], [5.315, 1.666, 20.723], [5.349, 6.155, 20.529], [6.879, 7.59, 20.11], [1.022, 7.391, 14.052], [7.162, 2.308, 20.15], [5.346, 7.544, 24.166], [1.845, 2.294, 24.168], [0.094, 8.839, 24.544], [8.91, 1.002, 20.298], [7.07, 5.207, 21.056], [8.716, 5.162, 18.955], [8.845, 0.818, 22.778], [5.627, 9.173, 19.853], [5.343, 8.792, 22.582], [9.826, 8.63, 17.76], [7.027, 10.384, 20.931], [5.346, 6.069, 22.776], [0.221, 10.432, 20.994], [7.093, 8.84, 24.541], [5.321, 4.92, 18.993], [7.095, 3.591, 24.542], [9.352, 10.482, 18.656], [0.092, 3.59, 24.54], [0.095, 4.958, 23.066], [8.846, 7.544, 24.169], [8.846, 6.07, 22.778], [4.027, 3.525, 17.132], [10.267, 3.951, 19.495], [2.398, 6.422, 11.976], [1.595, 0.915, 18.737], [1.755, 7.556, 20.341], [10.169, 5.428, 14.988], [6.395, 6.32, 16.669], [0.653, 4.432, 12.602], [4.266, 0.72, 16.898], [4.333, 10.365, 14.371], [5.855, 8.476, 15.319], [9.842, 3.786, 10.351], [7.412, 1.961, 14.43], [7.022, 3.512, 18.03], [10.182, 10.09, 16.204], [10.477, 9.607, 13.782], [0.148, 2.639, 15.646], [3.635, 1.18, 12.501], [1.149, 1.089, 13.617], [3.618, 0.138, 21.011], [8.089, 6.335, 14.52], [5.85, 4.343, 12.139]]}, "structure_after_r2SCAN": {"cell_angstrom": [10.5, 10.5, 30.0], "elements": "O O O O O O Si O Si Si Si O O O O O Si Si Si O O O O O O Si Si Si O O O Si O O O O Si O O O O Si O O O O Si Si O O Si Si O O Si O O O O O Si Si Si Si O O O Si O O O Si O O Hf O O Hf Hf Hf O O O Hf O O O O Hf O O O Hf O O Hf O O O O Hf O Hf O O Hf O O O O O O Hf Hf Hf O Hf Hf O O O Hf Hf O Hf O O O Hf O Hf O O O O O O O O Hf Hf O O Hf O O La La O O La O O O La La O La O La O O O La", "tags": "01000110010010111010110110011101111010000110111101110000110000011010101022221112112112212212212122211122122221112211111112221112121121212122221111111111111111111111", "positions_angstrom": [[2.609, 7.785, 8.442], [7.825, 3.875, 15.662], [5.663, 5.964, 8.659], [4.306, 8.141, 6.494], [8.296, 1.01, 6.331], [3.679, 8.374, 15.854], [6.695, 7.721, 16.491], [8.242, 5.737, 7.654], [5.286, 4.387, 8.593], [9.693, 4.272, 11.832], [10.488, 8.053, 6.608], [6.395, 3.799, 7.584], [5.511, 2.406, 13.253], [2.153, 3.563, 5.874], [5.403, 3.794, 10.052], [9.684, 0.255, 10.868], [2.184, 4.841, 11.852], [8.825, 5.439, 6.168], [9.281, 7.143, 10.8], [3.838, 4.085, 7.931], [4.843, 0.84, 10.559], [1.963, 4.302, 10.309], [0.274, 1.742, 6.164], [6.314, 1.458, 16.311], [5.681, 4.912, 14.408], [6.728, 1.001, 6.661], [0.624, 3.317, 6.408], [2.576, 7.679, 12.92], [8.002, 6.967, 9.805], [1.144, 1.833, 9.846], [6.477, 1.127, 8.289], [5.802, 0.204, 9.47], [3.492, 4.26, 12.582], [5.803, 8.516, 17.572], [2.797, 5.919, 17.961], [6.797, 8.0, 7.678], [0.822, 3.414, 9.549], [1.538, 8.068, 6.09], [9.853, 0.628, 8.358], [2.889, 5.972, 6.419], [6.051, 10.086, 6.237], [1.228, 8.159, 9.286], [8.596, 3.492, 12.687], [4.785, 4.361, 5.514], [7.105, 10.05, 10.306], [0.39, 7.375, 10.493], [1.409, 1.652, 14.687], [0.248, 0.482, 9.681], [9.567, 6.902, 5.87], [1.299, 9.747, 9.605], [8.31, 10.01, 11.382], [7.076, 5.276, 15.2], [9.976, 4.324, 5.838], [4.895, 9.647, 8.559], [7.15, 6.618, 8.471], [6.222, 2.207, 5.677], [2.755, 2.421, 14.223], [8.865, 8.462, 11.658], [7.487, 4.775, 5.405], [0.604, 3.731, 7.963], [3.409, 4.463, 6.397], [5.507, 8.925, 7.24], [6.265, 3.812, 5.963], [4.672, 8.593, 14.586], [2.251, 9.135, 12.318], [0.049, 7.833, 8.26], [2.427, 5.193, 15.269], [2.859, 7.511, 6.859], [9.203, 5.827, 11.72], [9.984, 9.557, 6.259], [8.123, 0.007, 12.887], [9.77, 0.587, 6.752], [8.867, 3.176, 22.239], [1.874, 8.427, 22.246], [7.118, 9.84, 22.724], [3.618, 0.781, 24.253], [10.531, 2.077, 20.401], [3.843, 4.0, 14.789], [1.861, 1.01, 20.311], [5.369, 1.928, 23.827], [1.404, 3.562, 18.139], [0.184, 6.651, 16.357], [3.623, 8.472, 24.204], [2.216, 7.016, 16.365], [8.224, 8.024, 16.73], [1.87, 5.705, 22.436], [7.12, 6.031, 24.249], [0.049, 5.082, 20.594], [7.119, 4.59, 22.723], [1.87, 3.177, 22.242], [4.156, 7.628, 13.373], [5.372, 3.174, 22.24], [3.619, 9.84, 22.728], [1.944, 0.691, 15.876], [8.869, 8.425, 22.243], [0.206, 0.882, 17.124], [0.121, 6.031, 24.251], [5.368, 0.453, 22.439], [7.12, 0.782, 24.249], [9.312, 2.153, 18.099], [3.372, 4.03, 18.454], [4.291, 7.572, 19.862], [8.868, 1.928, 23.824], [3.621, 3.223, 24.198], [5.275, 0.284, 18.791], [1.872, 7.176, 23.829], [1.87, 0.455, 22.438], [0.119, 0.783, 24.251], [3.621, 6.029, 24.249], [1.561, 8.285, 17.814], [9.945, 7.446, 19.33], [3.531, 5.006, 20.527], [0.119, 9.842, 22.727], [3.62, 4.59, 22.723], [8.699, 6.14, 20.164], [3.613, 2.347, 19.757], [5.267, 1.38, 20.436], [5.382, 5.834, 20.189], [6.968, 7.242, 19.776], [1.534, 7.52, 14.182], [7.15, 1.958, 19.923], [5.37, 7.177, 23.825], [1.87, 1.928, 23.827], [0.119, 8.473, 24.202], [8.955, 0.674, 20.018], [7.109, 4.872, 20.707], [8.789, 4.864, 18.613], [8.869, 0.452, 22.436], [5.754, 8.865, 19.512], [5.368, 8.425, 22.24], [9.997, 8.301, 17.513], [7.147, 10.0, 20.603], [5.37, 5.702, 22.434], [0.243, 10.137, 20.674], [7.117, 8.474, 24.199], [5.336, 4.607, 18.655], [7.12, 3.224, 24.201], [9.462, 10.158, 18.384], [0.116, 3.224, 24.198], [0.119, 4.592, 22.724], [8.87, 7.177, 23.828], [8.87, 5.704, 22.437], [4.032, 3.216, 16.678], [10.307, 3.634, 19.172], [2.366, 6.449, 11.866], [1.674, 0.658, 18.429], [1.916, 7.118, 19.939], [10.167, 4.885, 15.043], [6.527, 6.084, 16.517], [0.702, 4.407, 12.579], [4.242, 0.494, 16.709], [4.623, 10.179, 14.23], [6.189, 8.207, 15.008], [9.92, 3.734, 10.317], [7.359, 1.67, 14.365], [7.04, 3.188, 17.842], [10.209, 9.816, 15.924], [10.517, 9.343, 13.657], [0.155, 2.403, 15.441], [3.585, 0.806, 12.416], [0.974, 0.876, 13.349], [3.624, -0.119, 20.712], [8.233, 6.012, 14.383], [6.095, 4.214, 12.072]]}, "run_times": ["melt and quench of 2 cells with the learned potential PET-MAD, 64 runs (164 atoms): 2,375 to 5,383 s each on 4 vCPUs (AMD EPYC, Intel Xeon).", "r²SCAN relaxation, 128 runs (164 atoms): 133 to 978 s each on 16 vCPUs (AMD EPYC, Intel Xeon).", "HSE06 single point, 4 runs (164 atoms): 462 to 799 s each on 16 vCPUs (AMD EPYC, Intel Xeon)."]}